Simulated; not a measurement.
{"step": "AlCpCl* → AlCl* + (Cp)*", "abbreviations": {"Cp": "cyclopentadienyl, C5H5"}, "face": "NiAl(100)", "about": "Part of a network of reactions for the thermal atomic layer deposition of NiAl on itself. The slab was cut from the crystal at rev-vdW-DF2's lattice (a = 2.881 Å), and is 8.6 Å thick, with its lowest 57% of atoms held and Al outermost. In rev-vdW-DF2 its surface energy is 26% above that of the lowest face that was tried, (110), at chemical potentials midway between those of the film's equilibria with its two neighbouring solids. In rev-vdW-DF2's tests of this slab with Cl, CO and an adatom, a finer k-mesh than the energies' moved an energy of adsorption by up to 0.02 eV (1.4%), a wider cell (where the site was the same) by 0.007 eV (0.4%), and more held layers by 0.03 eV (1.9%), where the percentages are of those energies' mean size.", "method": "Plane-wave PAW DFT in our DFT code. rev-vdW-DF2 made the structures and vibrations, from starts that learned potentials proposed, and r²SCAN+rVV10, optB88-vdW and RPBE are single points on those structures. optB88-vdW is close kin to rev-vdW-DF2, so their agreement shows little, and RPBE has no dispersion, so it binds large fragments too weakly. A star marks what is adsorbed. Each fragment is alone in its cell on a clean face, where a film that grows is crowded and rough. Energies are electronic, with no zero-point energy unless they say so. The slab is Al48Ni36, with its lowest 48 atoms held, in a cell of 1.00 nm² by 25 Å, with a dipole correction. Its k-mesh is 2×2 shifted for structures and 3×3 shifted for energies, which are extrapolated from a Gaussian smearing of 0.2 eV. Each energy had a search for lower electronic states. rev-vdW-DF2's also tested for a magnet, and the other methods have spin only where it found one. Wavenumbers are with the slab held still, so by the reduced mass the stretch of a bond to one of its atoms is too low, by up to about half where that atom is much the lighter. Reactants and products are each at their lowest found, and apart, from runs that aren't among those timed here. Atoms count as bonded within 1.22 times the sum of their covalent radii plus 0.1 Å, and hollows of different stacking aren't told apart.", "search": "The learned potential PET-MAD began 32 scans, and refined the lowest, which it also tried at 24 other places. Another learned potential climbed from 32 copies of the lowest tops. DFT tried 2 of the lowest paths, and a lower one may exist. Moves between sites and conformers are taken to be faster than the step. One calculator jumped between all these structures, which is the likely cause of any warning on its trajectory's energy.", "known_errors": ["Against 15 barriers of small molecules on Ru, Rh, Ir and NiAl, derived from measurements (three are those of functionals that match molecular beams, one of them RPBE), the mean absolute error was 0.41 eV (46% of the mean size) in rev-vdW-DF2, 0.50 (55%) in r²SCAN+rVV10, 0.35 (39%) in optB88-vdW and 0.16 (18%) in RPBE. On average rev-vdW-DF2 put the 7 from the gas 0.56 eV (77%) too low, the 5 splittings on the surface 0.29 eV (31%) too low and the 3 recombinations 0.28 eV (22%) too high. In rev-vdW-DF2, 29 differences between them of over 0.2 eV (0.87 on average) were 58% off, and 86% had the right sign. So rev-vdW-DF2 missed our pass mark (0.2 eV and 25%, with differences under 50% off and 85% right in sign). RPBE met it. Trends between faces are barely tested. No measured case had a halogen, a precursor or a large ligand, or was on Mo or a silicide.", "In all 26 whole reactions that were checked against tabulated enthalpies (of metal halides, carbonyls and RuO₄), all four methods put the way from the gaseous precursor to the film too far uphill, by a mean 1.6 to 1.9 eV a molecule (47% to 57% of the mean size). Their spread doesn't show this error, and how it's shared among the steps is unknown.", "A random 162 steps were searched again on PET-MAD alone, about three times as hard and from another seed. In rev-vdW-DF2 its top was over 0.1 eV lower (about 14% of a typical barrier) in 24, and that much higher in 11. Only 10 of the lower ones were converged saddles that lead to the products, and those were at most 0.5 eV lower.", "As a test of the program alone, VASP made r²SCAN+rVV10 single points on the same structures for 1099 steps of smaller fragments without spin. Its barriers differed from our DFT code's by a mean 0.004 eV (0.6% of their mean size), and by at most 0.03."], "outcome": "The top is a saddle that was converged on DFT's forces, with a negative curvature along its mode. DFT relaxations from its two sides gave the structures before and after it. Those could stop at 0.05 eV/Å, so either may be a shelf and no true minimum.", "top_above_the_reactants_eV": {"r²SCAN+rVV10": 1.26, "optB88-vdW": 1.05, "RPBE": 1.05}, "reaction_energy_eV": {"rev-vdW-DF2": -0.76, "r²SCAN+rVV10": -0.84, "optB88-vdW": -0.76, "RPBE": -1.21, "range": "0.45 eV, 50% of their mean size (0.08 eV without RPBE)", "signs": "agree"}, "rates": {"about": "By transition-state theory, at kT/h over the highest in free energy of the top and the two sides, with no tunnelling, diffusion or count of equivalent paths. Where two fragments meet, a constant is per site, and is to be multiplied by both coverages. The adsorbate's atoms vibrate harmonically on a rigid slab, with imaginary modes and those under 50 cm⁻¹ raised to that, which understates the entropy of what is loosely bound.", "°C": [200, 300, 400], "forward": {"rev-vdW-DF2_zero_point_change_to_the_top_eV": -0.06, "rev-vdW-DF2_prefactor_over_the_top_at_300_°C_per_s": "4.1e+13", "log10_rate_constant_per_s": {"rev-vdW-DF2": [2.8, 4.8, 6.2], "r²SCAN+rVV10": [0.8, 3.1, 4.7], "optB88-vdW": [3.0, 4.9, 6.3], "RPBE": [3.0, 4.9, 6.3], "range": [2.2, 1.8, 1.6], "range_without_RPBE": [2.2, 1.8, 1.6]}}, "backward": {"rev-vdW-DF2_zero_point_change_to_the_top_eV": -0.08, "rev-vdW-DF2_prefactor_over_the_top_at_300_°C_per_s": "2.9e+12", "log10_rate_constant_per_s": {"rev-vdW-DF2": [-6.1, -2.8, -0.5], "r²SCAN+rVV10": [-9.1, -5.3, -2.6], "optB88-vdW": [-6.0, -2.7, -0.4], "RPBE": [-10.8, -6.7, -3.8], "range": [4.8, 4.0, 3.4], "range_without_RPBE": [3.1, 2.6, 2.2]}}}, "in_rev-vdW-DF2": {"apart": {"AlCpCl*": "Al to 3 Al; C to 1 Al (×4); Cl to 1 Al", "AlCl*": "Al to 4 Al", "(Cp)*": "C to 1 Al (×5)"}, "along_the_path": {"before": {"eV_against_the_top_on_the_structures_mesh": -1.05, "parting_Al1–C10_Å": 1.97, "bonded": "Al to 3 Al; C to 1 Al (×4); Cl to 1 Al"}, "top": {"eV_against_the_top_on_the_structures_mesh": 0.0, "parting_Al1–C10_Å": 2.68, "bonded": "Al to 1 Al; C to 1 Al (×4); Cl to 1 Al"}, "after": {"eV_against_the_top_on_the_structures_mesh": -1.32, "parting_Al1–C10_Å": 4.65, "bonded": "Al to 4 Al; C to 1 Al (×5); Cl to 1 Al"}}, "at_the_top": {"bonds_to_the_slab_Å": {"Al1–Al(s)": [2.58], "C2–Al(s)": [2.2], "C4–Al(s)": [2.02], "C6–Al(s)": [2.02], "C8–Al(s)": [2.14], "Cl12–Al(s)": [2.37]}, "own_bonds_Å": {"C2–C4": 1.55, "C4–C6": 1.58, "C6–C8": 1.56, "C2–C10": 1.44, "C8–C10": 1.44, "Al1–Cl12": 2.38}, "bader_charge_e": -2.77, "bader_charges_e": {"Al1": 0.43, "C2": -0.46, "C4": -0.59, "C6": -0.6, "C8": -0.49, "C10": -0.18, "Cl12": -0.91}, "work_function_eV": {"clean": 4.22, "with_it": 3.87}, "largest_move_of_a_slab_atom_Å": 0.14, "wavenumbers_cm-1": "355i 72 79 125 153 164 192 194 250 275 288 350 430 524 588 645 712 795 816 854 891 947 967 993 995 1008 1124 1176 1195 1277 1313 2888 2910 2996 3007 3022", "structure_Å": "Al1 0.00 0.00 2.34; C2 2.39 -2.27 2.14; H3 1.71 -2.96 2.66; C4 3.84 -2.74 1.86; H5 4.16 -3.40 2.68; C6 4.69 -1.41 1.86; H7 5.40 -1.42 2.70; C8 3.66 -0.26 2.09; H9 4.02 0.62 2.64; C10 2.50 -0.93 2.64; H11 1.98 -0.56 3.53; Cl12 0.78 2.25 2.36; Al(s) -0.90 -0.42 -0.05; Al(s) 1.60 -2.05 0.09; Al(s) 4.00 -3.63 0.05; Al(s) 5.60 -1.22 0.06; Al(s) 3.23 0.37 0.09; Al(s) 0.76 2.03 0.00"}}, "doubts": ["Some of these results are doubtful; see the notes after them."], "notes_on_the_results": {"doubts": ["AlCpCl* has a ring that lies on the slab, and holds its Al by only one carbon, so it's well on the way to splitting."]}, "run_times": ["a search for a fragment's poses with the learned potential PET-MAD (96 atoms): 774 s on 16 vCPUs (AMD EPYC).", "a search for a step's saddles with the learned potential PET-MAD (96 atoms): 620 s on 16 vCPUs (Intel Xeon).", "rev-vdW-DF2 search for a saddle and its ends in our DFT code, with the learned potential PET-MAD choosing the steps, 2 runs (96 atoms): 647 to 769 s each on 16 vCPUs (Intel Xeon).", "rev-vdW-DF2 relaxation of a slab in our DFT code (84 atoms): 53 s on 16 vCPUs (Intel Xeon).", "rev-vdW-DF2 single point on a slab in our DFT code, with a search for lower electronic states, 3 runs (84 to 96 atoms): 25 to 516 s each on 16 vCPUs (AMD EPYC, Intel Xeon).", "r²SCAN+rVV10 single point on a slab in our DFT code, with a search for lower electronic states, 2 runs (84 to 96 atoms): 125 to 214 s each on 16 vCPUs (AMD EPYC, Intel Xeon).", "optB88-vdW single point on a slab in our DFT code, with a search for lower electronic states, 2 runs (84 to 96 atoms): 37 to 46 s each on 16 vCPUs (AMD EPYC).", "RPBE single point on a slab in our DFT code, with a search for lower electronic states, 2 runs (84 to 96 atoms): 38 to 58 s each on 16 vCPUs (Intel Xeon).", "searches for saddles and their ends with a learned potential, and not DFT (96 atoms): 11 s on one shared H100.", "rev-vdW-DF2 force constants of an adsorbate by finite differences in our DFT code, 2 runs (96 atoms): 446 to 574 s each on 16 vCPUs (AMD EPYC, Intel Xeon)."]}